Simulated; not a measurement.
{"formula": "SrLa2Sn9", "space_group": "P4/mmm", "property": "relaxed structure and formation energy", "method": {"name": "r²SCAN", "program": "dft", "known_error": "On alloys and other crystals with few anions or none in our tests, it missed measured formation enthalpies by 0.05 eV per atom and volumes by 1.5% on average. Its competing phases and elements may have used any of our builds. Put on one zero, their energies agreed within 0.13 meV per atom in nine of ten, but about one magnetic run in fifty ended in another state."}, "notes": ["A learned potential took the relaxation's first steps, and DFT finished it. No distortion of lower symmetry was looked for, except any that an order of spins or orbitals brings, so the crystal may be unstable against one.", "The values with spin–orbit coupling rest on a further run, with no atom moved. All the others leave it out.", "The hull is built from a list of measured and predicted phases of these elements, in the same method. Most of those were relaxed by a learned potential and then loosely by DFT, which in a few left the potential's cell as it was.", "The states at the Fermi level are averaged over about 0.1 eV.", "A label such as Sn1 counts that element's sites, in the structure's order.", "Our list of phases has no other structure of this formula, so none was compared.", "r²SCAN puts grey tin, the reference for Sn, about 0.1 eV per atom too far below white tin, the metal (against the real difference in Mehl et al., arXiv:2010.07168). So a metal's formation energy can be about 0.1 eV too high for each Sn atom, as our fit to measured intermetallics also finds, with a wide scatter. That changes its energy above the hull only where elemental Sn is a competing phase."], "structure": {"cell": {"a": 4.798, "c": 14.524}, "sites": [["Sr", "1a", 0, 0, 0], ["La", "2g", 0, 0, 0.3352], ["Sn", "1c", 0.5, 0.5, 0], ["Sn", "2e", 0, 0.5, 0.5], ["Sn", "2h", 0.5, 0.5, 0.3329], ["Sn", "4i", 0, 0.5, 0.1675]], "relaxed_in": "r²SCAN", "before_relaxation": {"source": "a calculated one from the Alexandria database", "space_group": "P4/mmm", "cell": {"a": 4.838, "c": 14.416}, "sites": [["Sr", "1a", 0, 0, 0], ["La", "2g", 0, 0, 0.3366], ["Sn", "1c", 0.5, 0.5, 0], ["Sn", "2e", 0, 0.5, 0.5], ["Sn", "2h", 0.5, 0.5, 0.334], ["Sn", "4i", 0, 0.5, 0.1684]]}}, "values": {"formation_energy_eV_per_atom": -0.499, "energy_above_hull_meV_per_atom": 26, "cohesive_energy_eV_per_atom": 3.75, "band_gap_eV": 0.0, "states_at_fermi_level_per_eV_per_atom": 0.55, "unenhanced_sommerfeld_coefficient_mJ_per_K2_per_mol_of_atoms": 1.3, "density_g_per_cm3": 7.12, "volume_Å3_per_atom": 27.87, "magnetic_order": "none", "formation_energy_with_spin_orbit_eV_per_atom": -0.499, "band_gap_with_spin_orbit_eV": 0.0, "states_at_fermi_level_with_spin_orbit_per_eV_per_atom": 0.57, "dimensions_of_bonding": 3, "is_polar": false, "nearest_neighbours_Å": {"La–Sn": 3.39, "Sn–Sn": 3.39, "Sr–Sn": 3.39}, "neighbours": {"Sr": "12 Sn (4 at 3.39 and 8 at 3.42 Å) [cuboctahedron]", "La": "12 Sn (8 at 3.39 and 4 at 3.42 Å) [cuboctahedron]", "Sn1": "4 Sr at 3.39 Å and 8 Sn at 3.42 Å [cuboctahedron]", "Sn2": "4 La at 3.39 Å and 8 Sn (4 at 3.39 and 4 at 3.41 Å) [cuboctahedron]", "Sn3": "4 La at 3.39 Å and 8 Sn (4 at 3.40 and 4 at 3.41 Å) [cuboctahedron]", "Sn4": "8 Sn (4 at 3.39, 2 at 3.40 and 2 at 3.42 Å), 2 Sr at 3.42 Å and 2 La at 3.42 Å"}, "lowest_mixture_of_other_formulas": [{"formula": "La2Sn5", "space_group": "Cmmm", "share_of_atoms": 0.583, "formation_energy_eV_per_atom": -0.641, "structure_is_from": "the Materials Project"}, {"formula": "SrSn2", "space_group": "P6_3mc", "share_of_atoms": 0.25, "formation_energy_eV_per_atom": -0.604, "structure_is_by_analogy": true}, {"formula": "Sn", "share_of_atoms": 0.167}], "energy_above_that_mixture_meV_per_atom": 26}, "notes_on_the_results": {"notes": ["The formation energy is relative to fcc Sr (ferromagnetic in r²SCAN, unlike the real metal; the moments lower that metal by about 8 meV per Sr atom), double hcp La and grey Sn.", "The relaxed crystal is itself among the listed phases, one from Alexandria.", "No moments survive from a start with parallel spins."]}, "run_times": {"relaxation_and_ground_state": ["The learned potential PET-MAD, first guess at the structure, which DFT may not use (12 atoms): 17 s on 4 vCPUs (Intel Xeon).", "r²SCAN single point, 4 runs (12 atoms): from 12 s (32 k-points, spin-polarised) to 20 s (256 k-points) on 4 vCPUs, summing to 61 s.", "r²SCAN relaxation, 2 runs (12 atoms, 4 steps): 9 s (128 k-points) and 16 s (256 k-points) on 16 vCPUs (AMD EPYC).", "r²SCAN single point with band energies (12 atoms, 128 k-points, bands at 85 k-points): 12 s on 16 vCPUs (AMD EPYC).", "r²SCAN single point with density of states (12 atoms, 50 k-points, 400-point k-mesh for the density of states): 24 s on 4 vCPUs (AMD EPYC).", "r²SCAN+SOC single point with density of states (12 atoms, 50 k-points, 400-point k-mesh for the density of states): 24 s on 16 vCPUs (AMD EPYC).", "Together these used 23 vCPU-minutes."]}}